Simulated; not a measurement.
{"formula": "Cu2ZnSnS4", "space_group": "I-4", "property": "relaxed structure and ground state", "method": {"name": "LAK", "program": "VASP 6.6.1", "in_general": "The crystal is relaxed with density functional theory in VASP, a plane-wave PAW code, using LAK, a meta-GGA functional, with spin. DFT starts from a learned potential's guess (PET-MAD or PET-OMat) where that lies near the starting structure, and from the starting structure too where the guess goes far. A few collinear magnetic orders are tried wherever a moment survives, and the relaxation keeps the starting symmetry unless such an order lowers it. All this is at 0 K, for perfectly ordered crystals, without zero-point energy, spin–orbit coupling, a Hubbard U or long-range dispersion forces. VASP gives the energies, forces and stresses, and our own optimiser moves the atoms and the cell, with the stress corrected for the finite cutoff."}, "structure": {"cell": {"a": 5.51, "c": 10.991}, "sites": [["Cu", "2a", 0, 0, 0], ["Cu", "2c", 0, 0.5, 0.25], ["Zn", "2b", 0, 0, 0.5], ["Sn", "2d", 0, 0.5, 0.75], ["S", "8g", 0.2438, 0.2596, 0.3784]], "relaxed_in": "LAK", "starting_structure": "a measured one from the Crystallography Open Database", "before_relaxation": {"space_group": "I-4", "cell": {"a": 5.434, "c": 10.85}, "sites": [["Cu", "2a", 0, 0, 0], ["Cu", "2c", 0, 0.5, 0.25], ["Zn", "2b", 0, 0, 0.5], ["Sn", "2d", 0, 0.5, 0.75], ["S", "8g", 0.2434, 0.2562, 0.3782]]}}, "values": {"volume_Å3_per_atom": 20.85, "density_g_per_cm3": 4.37, "formation_energy_eV_per_atom": -0.627, "band_gap_eV": 0.58, "least_direct_gap_eV": 0.58, "magnetic_order": "none"}, "measured": ["Measured at 293 K: a = 5.434 Å and c = 10.850 Å (Choubrac et al., Inorganic Chemistry, 2012; COD 4328658). The relaxed volume is 4.2% larger. In the measured cell, the relaxed fractional coordinates put every atom within 0.02 Å of its measured place."], "notes_on_the_results": {"notes": ["Relaxed Cu₂ZnSnS₄: space group I-4, 8 atoms in the primitive cell, 20.85 Å³ per atom, 4.37 g/cm³", "Neighbours: Cu1 has 4 S at 2.35 Å [CuS₄ tetrahedron]. Cu2 has 4 S at 2.36 Å [CuS₄ tetrahedron]. Zn has 4 S at 2.37 Å [ZnS₄ tetrahedron]. Sn has 4 S at 2.46 Å [SnS₄ tetrahedron]. S has 2 Cu at 2.35 and 2.36 Å, 1 Zn at 2.37 Å and 1 Sn at 2.46 Å. The shortest Cu–Cu distance is 3.89 Å, Cu–Zn 3.89 Å, Cu–Sn 3.89 Å and Zn–Sn 3.89 Å.", "Formation energy: −0.627 eV per atom, from fcc Cu (space group Fm-3m), hcp Zn (space group P6_3/mmc), grey Sn (space group Fd-3m) and orthorhombic S₈ (space group Fddd).", "Magnetism: no moments survive from a start with parallel spins.", "Band gap (LAK): 0.58 eV, direct, at Γ."]}, "run_times": {"this_calculation": ["VASP, LAK single point, 2 runs (8 atoms): 1.9 min (32 k-points, spin-polarised, light settings) and 2.8 min (128 k-points) on 4 vCPUs (AMD EPYC).", "The learned potential PET-OMat, finite-difference Hessian to precondition DFT's relaxation (8 atoms): 9 s on 4 vCPUs (Intel Xeon).", "VASP, LAK relaxation (8 atoms, 75 k-points, 4 steps): 2.7 min on 16 vCPUs (Intel Xeon).", "VASP, LAK single point with band energies (8 atoms, 128 k-points, bands at 129 k-points): 3.6 min on 16 vCPUs (Intel Xeon).", "Together these used 2.0 vCPU-hours."]}}